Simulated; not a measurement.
{"step": "cyclo[C(CH2CH3)CHCH(O)CHCHCH]* + O* → cyclo[C(CHCH3)CHCH(O)CHCHCH]* + OH*", "face": "Mo(111)", "about": "Part of a network of reactions for the thermal atomic layer deposition of Mo on itself. The slab was cut from the crystal at rev-vdW-DF2's lattice (a = 3.149 Å), and is 9.7 Å thick, with its lowest 50% of atoms held. In rev-vdW-DF2 its surface energy is 8% above that of the lowest face that was tried, (110). In rev-vdW-DF2's tests of this slab with Cl, CO and an adatom, a finer k-mesh than the energies' moved an energy of adsorption by up to 0.03 eV (1.5%), a wider cell (where the site was the same) by 0.010 eV (0.6%), and more held layers by 0.06 eV (3.7%), where the percentages are of those energies' mean size.", "method": "Plane-wave PAW DFT in our DFT code. rev-vdW-DF2 made the structures and vibrations, from starts that learned potentials proposed, and r²SCAN+rVV10, optB88-vdW and RPBE are single points on those structures. optB88-vdW is close kin to rev-vdW-DF2, so their agreement shows little, and RPBE has no dispersion, so it binds large fragments too weakly. A star marks what is adsorbed. Each fragment is alone in its cell on a clean face, where a film that grows is crowded and rough. Energies are electronic, with no zero-point energy unless they say so. The slab is Mo108, with its lowest 54 atoms held, in a cell of 1.55 nm² by 27.5 Å, with a dipole correction. Its k-mesh is 2×2 shifted for structures and 2×2 shifted for energies, which are extrapolated from a Gaussian smearing of 0.2 eV. Each energy had a search for lower electronic states. rev-vdW-DF2's also tested for a magnet, and the other methods have spin only where it found one. Wavenumbers are with the slab held still, so by the reduced mass the stretch of a bond to one of its atoms is too low, by up to about half where that atom is much the lighter. Reactants and products are each at their lowest found, and apart, from runs that aren't among those timed here. Atoms count as bonded within 1.22 times the sum of their covalent radii plus 0.1 Å, and hollows of different stacking aren't told apart.", "search": "The learned potential PET-MAD began 18 scans and 40 guesses with the bonds half made, and refined the lowest, which it also tried at 24 other places. Another learned potential climbed from 32 copies of the lowest tops. DFT tried 4 of the lowest paths, and a lower one may exist. Moves between sites and conformers are taken to be faster than the step. One calculator jumped between all these structures, which is the likely cause of any warning on its trajectory's energy.", "known_errors": ["Against 15 barriers of small molecules on Ru, Rh, Ir and NiAl, derived from measurements (three are those of functionals that match molecular beams, one of them RPBE), the mean absolute error was 0.41 eV (46% of the mean size) in rev-vdW-DF2, 0.50 (55%) in r²SCAN+rVV10, 0.35 (39%) in optB88-vdW and 0.16 (18%) in RPBE. On average rev-vdW-DF2 put the 7 from the gas 0.56 eV (77%) too low, the 5 splittings on the surface 0.29 eV (31%) too low and the 3 recombinations 0.28 eV (22%) too high. In rev-vdW-DF2, 29 differences between them of over 0.2 eV (0.87 on average) were 58% off, and 86% had the right sign. So rev-vdW-DF2 missed our pass mark (0.2 eV and 25%, with differences under 50% off and 85% right in sign). RPBE met it. Trends between faces are barely tested. No measured case had a halogen, a precursor or a large ligand, or was on Mo or a silicide.", "A random 162 steps were searched again on PET-MAD alone, about three times as hard and from another seed. In rev-vdW-DF2 its top was over 0.1 eV lower (about 14% of a typical barrier) in 24, and that much higher in 11. Only 10 of the lower ones were converged saddles that lead to the products, and those were at most 0.5 eV lower.", "As a test of the program alone, VASP made r²SCAN+rVV10 single points on the same structures for 1099 steps of smaller fragments without spin. Its barriers differed from our DFT code's by a mean 0.004 eV (0.6% of their mean size), and by at most 0.03."], "outcome": "The top is a saddle that was converged on DFT's forces, with a negative curvature along its mode. DFT relaxations from its two sides gave the structures before and after it. Those could stop at 0.05 eV/Å, so either may be a shelf and no true minimum.", "top_above_the_reactants_eV": {"rev-vdW-DF2": 0.69, "r²SCAN+rVV10": 0.76, "optB88-vdW": 0.68, "RPBE": 0.58, "range": "0.18 eV, 27% of their mean size (0.08 eV without RPBE)"}, "reaction_energy_eV": {"rev-vdW-DF2": 0.17, "r²SCAN+rVV10": 0.18, "optB88-vdW": 0.14, "RPBE": 0.16, "range": "0.04 eV, 25% of their mean size (0.04 eV without RPBE)", "signs": "agree"}, "rates": {"about": "By transition-state theory, at kT/h over the highest in free energy of the top and the two sides, with no tunnelling, diffusion or count of equivalent paths. Where two fragments meet, a constant is per site, and is to be multiplied by both coverages. The adsorbate's atoms vibrate harmonically on a rigid slab, with imaginary modes and those under 50 cm⁻¹ raised to that, which understates the entropy of what is loosely bound.", "°C": [200, 300, 400], "forward": {"rev-vdW-DF2_zero_point_change_to_the_top_eV": -0.1, "rev-vdW-DF2_prefactor_over_the_top_at_300_°C_per_s": "3.1e+12", "log10_rate_constant_per_s": {"rev-vdW-DF2": [6.1, 7.3, 8.1], "r²SCAN+rVV10": [5.4, 6.7, 7.6], "optB88-vdW": [6.2, 7.4, 8.2], "RPBE": [7.3, 8.2, 8.9], "range": [1.9, 1.5, 1.3], "range_without_RPBE": [0.8, 0.7, 0.6]}}, "backward": {"rev-vdW-DF2_zero_point_change_to_the_top_eV": -0.13, "rev-vdW-DF2_prefactor_over_the_top_at_300_°C_per_s": "5.3e+12", "log10_rate_constant_per_s": {"rev-vdW-DF2": [8.5, 9.2, 9.8], "r²SCAN+rVV10": [7.9, 8.7, 9.4], "optB88-vdW": [8.3, 9.1, 9.6], "RPBE": [9.5, 10.1, 10.5], "range": [1.6, 1.4, 1.1], "range_without_RPBE": [0.6, 0.5, 0.4]}}}, "in_rev-vdW-DF2": {"apart": {"cyclo[C(CH2CH3)CHCH(O)CHCHCH]*": "C to 2 Mo (×3); C to 1 Mo (×2); O to 2 Mo", "O*": "O to 4 Mo", "cyclo[C(CHCH3)CHCH(O)CHCHCH]*": "C to 1 Mo (×6); C to 2 Mo; O to 2 Mo", "OH*": "O to 2 Mo"}, "along_the_path": {"before": {"eV_against_the_top_on_the_structures_mesh": -0.63, "parting_C5–H7_Å": 1.15, "forming_H7–O20_Å": 2.11, "bonded": "C to 1 Mo (×4); H to 1 Mo; C to 2 Mo (×2); O to 2 Mo (×2)"}, "top": {"eV_against_the_top_on_the_structures_mesh": 0.0, "parting_C5–H7_Å": 1.48, "forming_H7–O20_Å": 1.25, "bonded": "C to 1 Mo (×4); C to 2 Mo (×2); O to 2 Mo (×2)"}, "after": {"eV_against_the_top_on_the_structures_mesh": -0.29, "parting_C5–H7_Å": 2.09, "forming_H7–O20_Å": 0.98, "bonded": "C to 1 Mo (×4); C to 2 Mo (×2); O to 2 Mo (×2)"}}, "at_the_top": {"bonds_to_the_slab_Å": {"C5–Mo(s)": [2.46], "C8–Mo(s)": [2.15], "C9–Mo(s)": [2.42, 2.54], "C11–Mo(s)": [2.41, 2.53], "C13–Mo(s)": [2.17], "O17–Mo(s)": [2.05, 2.17], "C18–Mo(s)": [2.55], "O20–Mo(s)": [2.02, 2.05]}, "own_bonds_Å": {"C1–C5": 1.53, "C5–C8": 1.48, "C8–C9": 1.46, "C9–C11": 1.47, "C11–C13": 1.45, "C13–C15": 1.5, "C15–O17": 1.46, "C8–C18": 1.43, "C15–C18": 1.53, "H7–O20": 1.25}, "bader_charge_e": -2.47, "bader_charges_e": {"C1": 0.04, "C5": -0.24, "C8": -0.15, "C9": -0.22, "C11": -0.23, "C13": -0.23, "C15": 0.46, "O17": -1.08, "C18": -0.19, "O20": -1.1}, "work_function_eV": {"clean": 4.27, "with_it": 3.97}, "d_band_centre_of_the_bonded_atoms_when_clean_eV": -0.14, "largest_move_of_a_slab_atom_Å": 0.21, "wavenumbers_cm-1": "1419i 70 130 148 171 189 216 234 239 263 318 321 351 372 409 436 451 511 521 570 597 651 698 739 781 798 812 835 837 879 923 950 969 1019 1053 1084 1132 1141 1182 1221 1240 1256 1264 1302 1330 1349 1354 1368 1409 1432 1444 2846 2917 2943 2953 2972 3010 3011 3025 3027", "structure_Å": "C1 0.00 0.00 3.22; H2 0.03 -0.94 2.65; H3 -1.06 0.26 3.35; H4 0.43 -0.19 4.22; C5 0.73 1.12 2.49; H6 0.59 2.10 2.98; H7 -0.35 1.47 1.56; C8 2.17 0.93 2.21; C9 2.96 2.09 1.83; H10 2.56 3.06 2.14; C11 4.43 1.98 1.80; H12 4.96 2.86 2.17; C13 5.06 0.68 2.00; H14 5.95 0.69 2.65; C15 4.23 -0.56 2.11; H16 4.34 -0.97 3.13; O17 4.78 -1.63 1.27; C18 2.72 -0.36 1.92; H19 2.13 -1.21 2.29; O20 -1.46 1.92 1.21; Mo(s) 1.54 1.06 0.17; Mo(s) 3.69 2.40 -0.59; Mo(s) 5.94 1.21 0.09; Mo(s) 5.87 -1.41 -0.60; Mo(s) 3.60 -2.75 0.02; Mo(s) -0.75 2.43 -0.65; Mo(s) -2.95 1.14 0.08"}}, "notes": ["Whatever has over nine atoms other than H is in a wider cell than the rest. Each energy is taken against its own cell's clean slab."], "run_times": ["a search for a fragment's poses with the learned potential PET-MAD (127 atoms): 1,370 s on 16 vCPUs (Intel Xeon).", "a search for a step's saddles with the learned potential PET-MAD (128 atoms): 2,573 s on 16 vCPUs (AMD EPYC).", "rev-vdW-DF2 search for a saddle and its ends in our DFT code, with the learned potential PET-MAD choosing the steps, 2 runs (128 atoms): 1,670 to 4,381 s each on 16 vCPUs (Intel Xeon).", "rev-vdW-DF2 relaxation of a slab in our DFT code (108 atoms): 110 s on 16 vCPUs (AMD EPYC).", "rev-vdW-DF2 single point on a slab in our DFT code, with a search for lower electronic states, 3 runs (108 to 128 atoms): 54 to 764 s each on 16 vCPUs (AMD EPYC).", "r²SCAN+rVV10 single point on a slab in our DFT code, with a search for lower electronic states, 2 runs (108 to 128 atoms): 330 to 361 s each on 16 vCPUs (AMD EPYC, Intel Xeon).", "optB88-vdW single point on a slab in our DFT code, with a search for lower electronic states, 2 runs (108 to 128 atoms): 64 to 150 s each on 16 vCPUs (AMD EPYC, Intel Xeon).", "RPBE single point on a slab in our DFT code, with a search for lower electronic states, 2 runs (108 to 128 atoms): 70 to 248 s each on 16 vCPUs (AMD EPYC, Intel Xeon).", "searches for saddles and their ends with a learned potential, and not DFT (128 atoms): 20 s on one shared H100.", "rev-vdW-DF2 force constants of an adsorbate by finite differences in our DFT code, 4 runs (128 atoms): 1,330 to 3,620 s each on 16 vCPUs (AMD EPYC, Intel Xeon)."]}